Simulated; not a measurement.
{"formula": "(C12H14N2)Br2", "space_group": "P-1", "property": "band gap", "method": {"name": "HSE06, without phonons or spin–orbit coupling, but for the values that name the coupling", "program": "dft", "known_error": ""}, "notes": ["HSE06's band edges were sought on its k-mesh, at points where the ground state's bands lie at or near their edges, and where its own levels pointed to a narrower gap. So a place that symmetry doesn't fix is usually taken from those bands, and is only rough.", "Coordinates of k are in the reciprocal axes of the conventional cell."], "values": {"band_gap_eV": 3.22, "gap_type": "indirect, but nearly direct", "valence_top_at": "zone-boundary point k = (0, 0, 0.5)", "conduction_bottom_at": "near k = (−0.03, 0.22, 0.16)", "least_direct_gap_eV": 3.25, "least_direct_gap_at": "Γ", "band_gap_with_spin_orbit_eV": 3.14}, "structure": {"cell": {"a": 5.421, "b": 6.558, "c": 9.623, "alpha": 78.02, "beta": 83.79, "gamma": 69.86}, "sites": [["C", "2i", 0.0227, 0.1107, 0.2038], ["C", "2i", 0.0903, 0.8954, 0.544], ["C", "2i", 0.1485, 0.1769, 0.0797], ["C", "2i", 0.2041, 0.2935, 0.3291], ["C", "2i", 0.3099, 0.3014, 0.0814], ["C", "2i", 0.3391, 0.3589, 0.2078], ["H", "2i", 0.1017, 0.9915, 0.7863], ["H", "2i", 0.1578, 0.7587, 0.4859], ["H", "2i", 0.1238, 0.1331, -0.019], ["H", "2i", 0.2606, 0.926, 0.5745], ["H", "2i", 0.2167, 0.3325, 0.4319], ["H", "2i", 0.4093, 0.3503, -0.0172], ["H", "2i", 0.4591, 0.4583, 0.2164], ["N", "2i", 0.0518, 0.1709, 0.3252], ["Br", "2i", 0.3369, 0.2787, 0.6949]], "relaxed_in": "r²SCAN+rVV10", "starting_structure": "a measured one from the Crystallography Open Database"}, "ground_state": {"method": "r²SCAN+rVV10", "program": "dft", "energy_above_hull_meV_per_atom": 214, "band_gap_eV": 2.4, "magnetic_order": "none"}, "notes_on_the_results": {"notes": ["The gap with spin–orbit coupling is HSE06's, less the 0.08 eV that the coupling takes from the gap in r²SCAN on this structure.", "The remaining notes are on the crystal's structure and ground state.", "Its volume ends 6% smaller than in the measured structure from which it began. The calculation leaves out thermal and zero-point expansion."]}, "run_times": {"this_property": ["HSE06 single point with band energies (30 atoms, 36 k-points, bands at 6 k-points): 23 s on 16 vCPUs (AMD EPYC).", "r²SCAN single point, 2 runs (30 atoms): 5 s (36 k-points) and 17 s (126 k-points) on 16 vCPUs.", "r²SCAN single point with band energies, 3 runs (30 atoms, 36 k-points): from 5 s (bands at 15 k-points) to 12 s (bands at 116 k-points) on 16 vCPUs (AMD EPYC), summing to 25 s.", "r²SCAN+SOC single point with band energies (30 atoms, 36 k-points, with a search for the band edges over many further k-points): 16 s on 16 vCPUs (AMD EPYC).", "Together these used 23 vCPU-minutes.", "Of these, the runs added for a study of the band edges with spin–orbit coupling (methods run: r²SCAN, r²SCAN+SOC) used 17 vCPU-minutes.", "A calculation may also rest on runs that weren't added for it."]}}